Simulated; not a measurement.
{"formula": "Sr2Pd2Ga", "space_group": "Fdd2", "property": "electric field gradients and quadrupole couplings", "method": {"name": "r²SCAN", "program": "our DFT code", "known_error": "In our tests on 74 crystals, 83 quadrupole couplings of various elements lay typically 10% from the measured ones, and within 25% four times in five, though small ones can be far off."}, "notes": ["The gradients are for atoms at rest. Vzz is the tensor's principal value of largest size. A coupling is the size of eQVzz/h, for the isotope's tabulated quadrupole moment Q (Stone, IAEA, INDC(NDS)-0833, 2021).", "The gradient at Pd is what is left of large parts that cancel. In our repeats of gradients over 0.3 × 10²¹ V/m² that passed our other checks, our DFT code's and VASP's sizes differed by over a quarter at 3 of 36 sites of Pd and 12 of 55 of Pt."], "caution": "Some of these results are doubtful; see the notes after them.", "values": {"sites": {"Sr": {"Vzz_1e21_V_per_m2": -6.91, "asymmetry": 0.82, "isotope": "87Sr", "quadrupole_coupling_size_MHz": 51.0, "highest_NQR_line_MHz": 8.01}, "Pd": {"Vzz_1e21_V_per_m2": -10.3, "asymmetry": 0.71, "isotope": "105Pd", "quadrupole_coupling_size_MHz": 164, "highest_NQR_line_MHz": 45.6}, "Ga": {"Vzz_1e21_V_per_m2": -5.16, "asymmetry": 0.42, "Vzz_axis": "at 12° to its shortest bond (to Pd)", "isotope": "69Ga", "quadrupole_coupling_size_MHz": 21.3, "highest_NQR_line_MHz": 11.0}}}, "structure": {"cell": {"a": 10.292, "b": 15.863, "c": 5.948}, "sites": [["Sr", "16b", 0.0821, 0.201, 0], ["Pd", "16b", 0.0887, 0.1282, 0.4948], ["Ga", "8a", 0, 0, 0.276]], "relaxed_in": "r²SCAN", "starting_structure": "a calculated one, made by putting other elements into a structure from the Materials Project or the Crystallography Open Database and relaxing it with the learned potential PET-OMat"}, "ground_state": {"method": "r²SCAN", "program": "our DFT code", "energy_above_hull_meV_per_atom": 0, "magnetic_order": "none"}, "notes_on_the_results": {"notes": ["By Löwdin's projections, Ga's p orbital along the axis of Vzz holds 0.83 electrons, and the two across it 0.79 each on average. These counts move charge from anions to cations, so they compare only between sites with like neighbours, and to about 0.03 electron. In our tests an imbalance of under 0.2 electron followed the gradient poorly.", "At Sr and Pd, a coarser mesh of k-points may change the gradient by up to a quarter, or by 0.04 × 10²¹ V/m² where it is small.", "Where the asymmetry is near 1, Vzz's sign and axis say little.", "The remaining notes are on the crystal's structure and ground state.", "Learned potentials relaxed some other structures of this formula and put them higher, and DFT didn't calculate them, so one may still be lower."]}, "run_times": {"this_property": ["Our DFT code, r²SCAN single point with electric field gradients, 2 runs (10 atoms): 27 s (768 k-points) and 49 s (1,728 k-points) on 16 vCPUs (AMD EPYC).", "Our DFT code, r²SCAN single point (10 atoms, 448 k-points): 23 s on 16 vCPUs (AMD EPYC).", "Together these used 26 vCPU-minutes."]}}